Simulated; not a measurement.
{"formula": "CuIn2PS2", "space_group": "I-4m2", "property": "surface energy and band edges", "of": {"face": "(1 1 6)", "termination": "InS, with CuP at 0.13 Å beneath it as cut"}, "method": {"name": "r²SCAN on a slab, with HSE06 for the band edges that are marked so", "program": "dft", "known_error": "In our tests on ten faces, ionisation energies were on average 0.4 eV off in HSE06 and 0.8 in r²SCAN, and up to 1.1 and 1.7 too low (MgO), and seven faces' affinities 0.3 and 0.4 eV off on average, and up to 0.9 and 1.2; the surface energy is untested."}, "notes": ["The cut breaks 2.9 Cu–S (2.33 Å), 2.9 In–P (2.53 Å) and 2.9 In–S (2.51 Å) bonds per nm², for the two new faces together.", "The slab is bare and stoichiometric. A learned potential (PET-OMat) chose its cut and starting positions, from which r²SCAN relaxed it, with its middle held. A reconstruction may have been missed.", "The remaining notes are on the crystal's structure and ground state.", "r²SCAN puts Cu's and Ag's filled d levels too high, so such a compound's gap is typically 0.6 to 1.1 eV too narrow, and can close."], "values": {"surface_energy_J_per_m2": 0.57, "ionisation_energy_eV": 4.9, "electron_affinity_eV": 4.68, "ionisation_energy_hse06_eV": 5.49, "electron_affinity_hse06_eV": 4.51, "gap_at_face_eV": 0.22, "tensile_surface_stress_averaged_over_directions_N_per_m": 0.2, "outer_atoms_move_out_from_slab_middle_A": {"In": -0.41, "S": -0.04}}, "structure": {"cell": {"a": 4.039, "c": 16.707}, "sites": [["Cu", "2a", 0, 0, 0], ["In", "4e", 0, 0, 0.3409], ["P", "2c", 0, 0.5, 0.25], ["S", "4f", 0, 0.5, 0.5699]], "relaxed_in": "r²SCAN", "starting_structure": "a calculated one, made by putting other elements into a structure from the Materials Project or the Crystallography Open Database and relaxing it with the learned potential PET-OMat", "slab": {"atoms": 54, "thickness_A": 17.9, "surface_cell": {"a": 5.71, "b": 11.97, "gamma": 90.0}}}, "ground_state": {"method": "r²SCAN", "program": "dft", "energy_above_hull_meV_per_atom": 16, "magnetic_order": "none"}, "run_times": {"this_property": ["The learned potential PET-OMat, first guess at the structure, which DFT may not use (6 atoms): 8 s on 4 vCPUs (AMD EPYC).", "The learned potential PET-OMat, screening and relaxations of candidate slabs, 3 runs (at most 128 atoms): from 29 s (1 face) to 5.8 min (13 faces) on 16 vCPUs, summing to 7.2 min.", "r²SCAN relaxation in a fixed cell, 7 runs (cell with vacuum): from 16 s (24 atoms, 16 k-points, 4 steps) to 1.9 min (54 atoms, 12 k-points, 7 steps) on 16 vCPUs (AMD EPYC), summing to 6.2 min.", "r²SCAN single point, 7 runs: from 16 s (24 atoms, 9 k-points, cell with vacuum) to 69 s (36 atoms, 10 k-points, cell with vacuum) on 4 vCPUs (AMD EPYC), summing to 3.6 min.", "r²SCAN single point, 6 runs: from 18 s (36 atoms, 25 k-points, cell with vacuum) to 2.6 min (54 atoms, 56 k-points, cell with vacuum) on 16 vCPUs (AMD EPYC), summing to 6.0 min.", "r²SCAN single point with band energies, 3 runs (cell with vacuum): from 45 s (36 atoms, 25 k-points, bands at 28 k-points) to 3.8 min (54 atoms, 56 k-points, bands at 21 k-points) on 16 vCPUs (AMD EPYC), summing to 6.3 min.", "r²SCAN single point with band energies (6 atoms, 147 k-points, bands at 1 k-point): 7 s on 4 vCPUs (AMD EPYC).", "HSE06 single point with band energies, 2 runs (6 atoms, 147 k-points): 25 s (bands at 1 k-point) and 25 s (bands at 3 k-points) on 16 vCPUs (AMD EPYC).", "HSE06 single point, 4 runs: from 17 s (6 atoms, 147 k-points) to 33 min (36 atoms, 6 k-points, cell with vacuum) on 16 vCPUs (AMD EPYC), summing to 67 min.", "Together these used 25 vCPU-hours.", "These runs were for 3 cuts of its faces together."]}}